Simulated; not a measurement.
{"formula": "U4PSe3", "space_group": "P2/m", "property": "magnetic ground state among collinear orders", "method": {"name": "r²SCAN", "program": "dft", "known_error": "On compounds of Ce, Yb and the actinides in our tests, it told rightly whether a magnet has a net moment or is an antiferromagnet in 29 of 41, and gave moments to 30 of 43 that have no magnetic order. Its competing phases and elements may have used any of our builds. Put on one zero, their energies agreed within 0.13 meV per atom in nine of ten, but about one magnetic run in fifty ended in another state."}, "notes": ["The moments are spins alone, and a site's is that within a sphere whose radius is about 0.4 of its atom's shortest bond.", "A label such as U2 counts that element's sites, in the structure's order.", "The values with spin–orbit coupling rest on a further run, with no atom moved and the spins started along c. All the others leave it out. A small change in an actinide's spin doesn't show that the coupling matters little.", "A partly filled 5f shell has several states in r²SCAN, and a calculation can end in one that is up to 0.1 eV per atom above the lowest, with another gap and another ranking of the magnetic orders. In our tests, r²SCAN's volumes for metals with moments on uranium ran from 4% too small to 7% too large. An order of the 5f electrons can distort a crystal far more here than it really does: in our tests it strained a cubic one by 3.5%.", "The moments on uranium are the spins alone, without the orbital moment, which opposes the spin and is usually as large or larger. The real moments on uranium, and their order, may be quite different, and in many such metals they vanish.", "DFT can miss strong correlation in the 5f bands of uranium, so the real states at the Fermi level may be quite different.", "r²SCAN can give a metal moments that are too large, or that the real one lacks, and can choose the wrong order."], "caution": "Some of these results are doubtful; see the notes after them.", "values": {"magnetic_order": "antiferromagnetic", "kind_of_order_is_decided_in_this_method": true, "net_moment_μB_per_formula_unit": 0.0, "site_moments_μB": {"U2": [2.44, -2.44], "U1": [2.47, -2.47], "P": [0.08, -0.08], "Se2": [0.04, -0.04]}, "with_spin_orbit": {"sizes_of_spin_moments_μB": {"U": 2.27}}, "without_it_on_the_same_k_points": {"sizes_of_spin_moments_μB": {"U": 2.46}}, "list_of_orders": [{"order": "spins opposed in all of the U–U pairs at 3.99 Å, half at 4.21 Å, none at 5.71 Å, half at 5.80 Å, half at 5.87 Å and none at 5.94 Å", "energy_meV_per_magnetic_atom": -5.4}, {"order": "the ground state's order (spins opposed in none of the U–U pairs at 3.99 Å, half at 4.21 Å, none at 5.71 Å, half at 5.80 Å, half at 5.87 Å and all at 5.94 Å)", "energy_meV_per_magnetic_atom": -1.3}, {"order": "parallel spins", "energy_meV_per_magnetic_atom": 0}, {"order": "spins opposed in all of the U–U pairs at 3.99 Å, half at 4.21 Å, all at 5.71 Å, half at 5.80 Å, half at 5.87 Å and all at 5.94 Å", "energy_meV_per_magnetic_atom": 3.8}, {"order": "spins opposed in all of the U–U pairs at 3.99 Å, none at 4.21 Å, all at 5.71 Å, all at 5.80 Å, all at 5.87 Å and all at 5.94 Å", "energy_meV_per_magnetic_atom": 5.9}]}, "structure": {"cell": {"a": 6.928, "b": 3.981, "c": 7.503, "beta": 107.69}, "sites": [["U", "2m", 0.2449, 0, 0.757], ["U", "2n", 0.2398, 0.5, 0.2389], ["P", "1a", 0, 0, 0], ["Se", "1e", 0.5, 0.5, 0], ["Se", "1f", 0, 0.5, 0.5], ["Se", "1g", 0.5, 0, 0.5]], "relaxed_in": "r²SCAN", "starting_structure": "a calculated one from the Alexandria database"}, "ground_state": {"method": "r²SCAN", "program": "dft", "energy_above_hull_meV_per_atom": 0}, "notes_on_the_results": {"notes": ["By their coarse meshes of k-points, the list's energies can be several meV off.", "The crystal's relaxation began in space group Cmmm with 8 atoms in the primitive cell, and didn't keep that symmetry.", "Spins are parallel out to 3.98 Å, and opposed in all of the U1–U2 pairs at 4.08 Å and in none of the U2–U2 pairs at 4.08 Å. The spins form (100) layers 3.2 to 3.4 Å apart, two up and two down. The pairs that Se bridges at over 140° are U–Se–U at 5.81 Å (180°) and 5.97 Å (180°), all opposed; and U–Se–U at 5.86 Å (180°), all parallel.", "This is the lowest state found from 25 collinear starts. The list's distances and energies, per U, are from rougher runs with fewer k-points, on the structure to which parallel spins first relaxed. With the two compared states relaxed and with the full k-points, this state lies 17.4 meV per U below parallel spins. The order that is lowest in the list ends 32 meV per U above this one. It seems to lack the change of structure that this one has. So that difference may be no coupling of the spins, and the pattern of the opposed spins is in doubt. The list leaves out further states, from +3.9 up.", "This order ends lower than in the list, after a relaxation that strains the crystal by up to 4.5%.", "Parallel spins gain 16.7 meV per U by a distortion that changes the crystal's symmetry, to which an opposed order led, and the comparison allows for that. Much of that gain may come from another filling of the f orbitals, and not from the atoms' moves."]}}